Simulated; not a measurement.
{"formula": "Sc5Co5Ga", "space_group": "Cmcm", "property": "relaxed structure and formation energy", "method": {"name": "r²SCAN", "program": "dft", "known_error": "On magnetic metals in our tests, it missed measured formation enthalpies by 0.08 eV per atom and volumes by 2% on average. Its competing phases and elements may have used any of our builds. Put on one zero, their energies agreed within 0.13 meV per atom in nine of ten, but about one magnetic run in fifty ended in another state."}, "notes": ["A learned potential took the relaxation's first steps, and DFT finished it. No distortion of lower symmetry was looked for, except any that an order of spins or orbitals brings, so the crystal may be unstable against one.", "The hull is built from a list of measured and predicted phases of these elements, in the same method. Most of those were relaxed by a learned potential and then loosely by DFT, which in a few left the potential's cell as it was.", "In our tests the cohesive energies of 22 transition metals missed by 0.4 eV per atom on average, and a compound carries its elements' errors in proportion.", "The states at the Fermi level are averaged over about 0.1 eV.", "A label such as Sc1 counts that element's sites, in the structure's order.", "The formation energy is relative to hcp Sc (ferromagnetic in r²SCAN, unlike the real metal; the moments lower that metal by about 40 meV per Sc atom), ferromagnetic fcc Co (lower in r²SCAN than its usual form) and α-Ga.", "Our list of phases has no other structure of this formula, so none was compared.", "r²SCAN puts the magnetic metals Cr, Fe and Co too low in energy beside many of their compounds, so one that has been made can seem unstable, most of all where that element is among its competing phases. In our tests, the formation energies of CoSb, Co₂P, Zr₂Co, HfCo₂, FeGe, FeSi and Cr₃Si lay about 0.1 to 0.2 eV per atom above measured ones, but those of Pt's alloys with Cr or Fe (CrPt₃, FePt, FePt₃ and Fe₃Pt) lay about as far below.", "r²SCAN can give a metal moments that are too large, or that the real one lacks, and can choose the wrong order."], "caution": "Some of these results are doubtful; see the notes after them.", "values": {"formation_energy_eV_per_atom": -0.252, "energy_above_hull_meV_per_atom": 127, "cohesive_energy_eV_per_atom": 4.49, "band_gap_eV": 0.0, "states_at_fermi_level_per_eV_per_atom": 0.64, "unenhanced_sommerfeld_coefficient_mJ_per_K2_per_mol_of_atoms": 1.5, "density_g_per_cm3": 5.4, "volume_Å3_per_atom": 16.46, "magnetic_order": "antiferromagnetic", "kind_of_order_is_decided_in_this_method": true, "net_moment_μB_per_formula_unit": 0.0, "dimensions_of_bonding": 3, "is_polar": false, "nearest_neighbours_Å": {"Co–Co": 2.16, "Co–Ga": 2.44, "Sc–Co": 2.62}, "neighbours": {"Sc1": "7 Co (1 at 2.75, 2 at 2.76 and 4 at 2.87 Å) and 8 Sc (4 at 3.30, 2 at 3.32 and 2 at 3.61 Å)", "Sc2": "7 Co at 2.72 to 2.86 Å, 1 Ga at 3.03 Å and 7 Sc at 3.25 to 3.65 Å", "Sc3": "6 Co at 2.62 to 2.81 Å, 3 Ga (2 at 3.02 and 1 at 3.05 Å) and 6 Sc at 3.25 to 3.61 Å", "Co1 and Co2": "2 Co at 2.16 to 2.19 Å (118 to 121° apart) and 7 Sc at 2.72 to 2.87 Å", "Co3": "2 Co at 2.19 and 2.79 Å, 2 Ga at 2.44 Å and 6 Sc at 2.62 to 2.86 Å", "Ga": "4 Co at 2.44 Å and 8 Sc (4 at 3.02, 2 at 3.03 and 2 at 3.05 Å) [distorted icosahedron]"}, "lowest_mixture_of_other_formulas": [{"formula": "Sc3Co2Ga", "space_group": "P4/mmm", "share_of_atoms": 0.545, "formation_energy_eV_per_atom": -0.459, "structure_is_from": "Alexandria"}, {"formula": "ScCo2", "space_group": "Fd-3m", "share_of_atoms": 0.273, "formation_energy_eV_per_atom": -0.275, "structure_is_from": "the Materials Project"}, {"formula": "ScCo", "space_group": "Pm-3m", "share_of_atoms": 0.182, "formation_energy_eV_per_atom": -0.295, "structure_is_from": "the Materials Project"}], "energy_above_that_mixture_meV_per_atom": 127}, "structure": {"cell": {"a": 4.002, "b": 9.308, "c": 19.441}, "sites": [["Sc", "4c", 0, 0.3036, 0.25], ["Sc", "8f", 0, 0.0064, 0.156], ["Sc", "8f", 0, 0.2985, 0.0645], ["Co", "4c", 0, 0.599, 0.25], ["Co", "8f", 0, 0.2859, 0.6534], ["Co", "8f", 0, 0.4133, 0.5585], ["Ga", "4a", 0, 0, 0]], "relaxed_in": "r²SCAN", "before_relaxation": {"source": "a guess, made by putting other elements into another crystal's structure, and relaxing or resizing it with learned potentials", "space_group": "Cmcm", "cell": {"a": 3.903, "b": 9.543, "c": 19.179}, "sites": [["Sc", "4c", 0, 0.3066, 0.25], ["Sc", "8f", 0, 0.0144, 0.158], ["Sc", "8f", 0, 0.302, 0.0664], ["Co", "4c", 0, 0.5993, 0.25], ["Co", "8f", 0, 0.2782, 0.653], ["Co", "8f", 0, 0.4104, 0.5586], ["Ga", "4a", 0, 0, 0]]}}, "notes_on_the_results": {"notes": ["The relaxed crystal is itself among the listed phases, one built by analogy with a form of Y₅Co₅Ga.", "In its magnetic order, a distortion shifts atoms by up to 0.01 Å, which is averaged out in the structure that is given."]}, "run_times": {"relaxation_and_ground_state": ["The learned potential PET-OMat, first guess at the structure, which DFT may not use (22 atoms): 9 s on 4 vCPUs (AMD EPYC).", "r²SCAN single point (22 atoms, 24 k-points, spin-polarised): 47 s on 4 vCPUs (Intel Xeon).", "r²SCAN single point, 70 runs: from 15 s (22 atoms, 120 k-points, light settings) to 3.5 min (22 atoms, 120 k-points, spin-polarised, light settings) on 16 vCPUs, summing to 1.7 h.", "r²SCAN relaxation, 2 runs (spin-polarised, 6 steps): 67 s (22 atoms, 120 k-points) and 3.0 min (44 atoms, 48 k-points) on 16 vCPUs (Intel Xeon).", "r²SCAN single point, 5 runs (22 atoms, 120 k-points, spin-polarised, light settings): 5.0 to 12 min each on 16 vCPUs, summing to 46 min.", "r²SCAN single point with band energies (44 atoms, 160 k-points, bands at 142 k-points, spin-polarised): 7.5 min on 16 vCPUs (Intel Xeon).", "Together these used 42 vCPU-hours."]}}